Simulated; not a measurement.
{"formula": "TaVMo6", "space_group": "P4/mmm", "property": "plasma frequency and Fermi velocity", "method": {"name": "r²SCAN", "program": "The DFT code and BoltzTraP2 26.3.1", "known_error": "In our tests on 28 metals, its plasma frequencies missed the measured ones by 13% in the median and were mostly too high, most of all in the magnets Fe and FeSn, at 1.7 and 2.6 times the measured."}, "notes": ["BoltzTraP2 interpolated the bands from 2520 irreducible k-points. The sums over the Fermi surface are at 300 K, without spin–orbit coupling. The plasma frequency is Drude's, unscreened. All electrons are taken to have one mean free path λ, which isn't calculated. Correlations that make electrons heavier are left out."], "values": {"plasma_frequency_eV": 6.91, "rms_fermi_velocity_1e5_m_per_s": 7.56, "resistivity_times_mean_free_path_1e-16_ohm_m2": 8.49, "lowest_plasma_frequency_eV": 6.82, "highest_plasma_frequency_eV": 7.07, "resistivity_times_mean_free_path_along_best_axis_1e-16_ohm_m2": 8.18, "resistivity_times_mean_free_path_along_worst_axis_1e-16_ohm_m2": 8.66}, "structure": {"cell": {"a": 4.447, "c": 6.303}, "sites": [["Ta", "1a", 0, 0, 0], ["V", "1d", 0.5, 0.5, 0.5], ["Mo", "1b", 0, 0, 0.5], ["Mo", "1c", 0.5, 0.5, 0], ["Mo", "4i", 0, 0.5, 0.255]], "relaxed_in": "r²SCAN", "starting_structure": "a calculated one from the Open Quantum Materials Database"}, "ground_state": {"method": "r²SCAN", "program": "dft", "energy_above_hull_meV_per_atom": 23, "magnetic_order": "none"}, "notes_on_the_results": {"notes": ["The plasma frequency is 6.82 eV in the ab plane and 7.07 along c, with a root mean square of 6.91. On their own k-mesh, these sums have 0.50 states per eV and atom at the Fermi level.", "The resistivity times λ is 8.66 × 10⁻¹⁶ Ω m² in the ab plane and 8.18 along c, with a harmonic mean of 8.49."]}, "run_times": {"this_property": ["r²SCAN single point with band energies, 2 runs (8 atoms, 392 k-points): 27 s (bands at 72 k-points) and 31 s (bands at 168 k-points) on 4 vCPUs (Intel Xeon).", "r²SCAN single point with band energies, 8 runs (8 atoms, 392 k-points): from 5 s (bands at 396 k-points) to 19 s (bands at 1,260 k-points) on 16 vCPUs, summing to 91 s.", "BoltzTraP2, band interpolation and Boltzmann transport, 5 runs (8 atoms, 10 bands): from 14 s (168 irreducible k-points) to 64 s (2,520 irreducible k-points) on 4 vCPUs (AMD EPYC), summing to 2.2 min.", "Together these used 37 vCPU-minutes."]}}